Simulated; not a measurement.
{"material": "amorphous Si₈₀Zn₂₀ oxide", "family": "silicate glasses and oxynitrides", "design": {"base": "Si", "second": "Zn", "second_percent": 20, "third": null, "third_percent": 0, "fourth": null, "fourth_percent": 0, "nitrogen": 0}, "nominal_atomic_percent": {"O": 64.29, "Si": 28.57, "Zn": 7.14}, "method": "One cell of this glass, which learned potentials quenched from the melt and DFT then relaxed. One cell's values scatter about the glass's. Springs kept the hot anions from pairing. So fast a quench leaves more disorder than a real glass has, and the composition may really crystallise or unmix. VASP then calculated the cells in r²SCAN+rVV10 at one k-point, without spin. A cell counts as relaxed if no force is over 0.15 eV/Å. A learned potential proposes how the ions follow a strain or a field, and directions in which it slides are pinned. That can leave one cell's modulus a fifth too high. The moduli are Voigt's averages, an upper bound. Neighbours are counted within 1.32 times the cation's usual distance to its three nearest anions, and their means are over the cations. The mean bond length averages each kind of bond's median. The formation energy is from the elements' crystals and molecules, whose runs had their own cutoff and k-meshes, with no correction. The electrons' responses are plain r²SCAN's. The spectrum is of independent electrons on a finer mesh, with the empty bands raised by HSE06's shift. Tauc's line is fitted where α is 30,000 to 200,000 per cm, and no gap is given where it ends well below the cells' lowest transitions. The index is at 633 nm, from ε∞ in a finite field, with that spectrum's dispersion.", "check_against_measurements": {"summary": "Against measurements on dense films and bulk glasses of oxides and oxynitrides, this method's mean error, and its root-mean-square error in a change, were: density 1% low and 5% (45 cases); Young's modulus 18% low and 21% (29 cases); index 1% high and 3% (34 cases); dielectric constant κ 3% low and 37% (76 cases); Tauc gap 13% low and 23% (31 cases, and 1 with no value). Over amorphous materials of all sorts, they were 1% high and 2% for 50 bond lengths, and 1% high and 13% for 53 coordination numbers. No formation energy or thermal conductivity was compared.", "properties": {"density": {"bar": "met", "least_change_taken_as_resolved": "12%"}, "Young's modulus": {"bar": "missed, with an error in a change of 21% (23% among films), against a bar of 11% and 64% for predicting no change", "least_change_taken_as_resolved": "26%"}, "refractive index": {"bar": "missed, with an error in a change of 4.1% among films, against a bar of 3.5% and 19% for predicting no change", "least_change_taken_as_resolved": "7%"}, "dielectric constant κ": {"bar": "missed, with an error in a change of 37% (45% among films), against a bar of 15% and 90% for predicting no change", "least_change_taken_as_resolved": "45%"}, "Tauc gap": {"bar": "missed, with an error in a change of 23%, against a bar of 9% and 39% for predicting no change", "least_change_taken_as_resolved": "26%"}, "mean bond length": {"bar": "missed, with an error in a change of 2.7% among films, against a bar of 2% and 22% for predicting no change", "least_change_taken_as_resolved": "4%"}, "mean coordination number": {"bar": "missed, with an error in a change of 13% (15% among films), against a bar of 10% and 69% for predicting no change", "least_change_taken_as_resolved": "17%"}}}, "atoms_in_the_cell": {"O": 63, "Si": 28, "Zn": 7}, "density_g_per_cm3": 2.53, "youngs_modulus_gpa": 49.264, "mean_coordination": 3.886, "mean_bond_length_angstrom": 1.674, "formation_energy_ev_per_atom": -2.719, "static_dielectric_constant": 4.763, "refractive_index": 1.505, "tauc_gap_ev": 5.187, "bulk_modulus_gpa": 34.481, "shear_modulus_gpa": 19.52, "electronic_dielectric_constant": 2.236, "hse06_gap_between_levels_at_gamma_ev": 4.97, "failures": [], "structure_from_the_learned_potential": {"cubic_cell_side_angstrom": 11.473, "positions_angstrom": {"O": [[2.483, 6.887, 10.824], [1.587, 3.309, 7.339], [0.594, 9.888, 5.571], [3.191, 9.543, 9.991], [3.656, 9.612, 1.635], [7.012, 7.073, 8.331], [6.082, 0.132, 8.541], [8.608, 10.667, 3.751], [0.368, 1.843, 0.419], [6.927, 5.471, 0.329], [8.08, 5.275, 6.947], [11.322, 6.359, 10.697], [2.886, 2.002, 11.224], [4.514, 0.565, 6.289], [0.708, 8.787, 10.322], [2.535, 6.509, 3.541], [10.287, 9.652, 7.441], [5.657, 9.446, 10.053], [1.296, 10.172, 8.2], [2.124, 0.316, 1.776], [4.654, 5.578, 10.58], [9.35, 11.311, 1.31], [9.219, 0.39, 8.266], [0.054, 7.782, 3.98], [9.155, 5.69, 9.382], [3.442, 0.636, 8.634], [9.38, 1.684, 10.918], [7.442, 1.707, 1.143], [9.901, 2.879, 7.732], [1.487, 11.244, 10.767], [4.856, 6.913, 2.644], [5.129, 5.602, 4.594], [7.35, 6.091, 2.912], [10.982, 10.073, 2.983], [1.739, 5.816, 6.422], [6.414, 0.178, 4.614], [10.44, 1.121, 3.421], [4.127, 7.412, 8.81], [5.051, 0.52, 11.161], [0.947, 7.636, 1.259], [6.19, 3.611, 2.516], [8.151, 2.333, 3.542], [11.429, 1.56, 9.32], [6.799, 4.596, 9.321], [4.391, 1.952, 1.768], [6.613, 7.778, 4.807], [4.741, 2.247, 4.315], [4.472, 9.806, 7.688], [7.979, 10.333, 6.332], [3.692, 4.262, 2.863], [9.275, 6.656, 1.287], [1.978, 9.589, 3.423], [2.684, 5.184, 8.802], [10.197, 3.445, 4.854], [10.79, 3.873, 10.531], [8.609, 4.106, 1.671], [8.865, 1.112, 5.524], [5.398, 3.201, 11.104], [7.561, 11.202, 10.869], [7.93, 9.708, 8.812], [3.908, 11.301, 3.774], [11.443, 0.577, 6.962], [0.063, 5.252, 8.342]], "Si": [[10.665, 5.259, 9.7], [10.441, 1.445, 7.98], [10.852, 2.284, 10.671], [0.97, 7.396, 11.12], [4.744, 3.023, 2.899], [0.48, 9.357, 4.05], [1.739, 1.0, 0.328], [8.061, 5.648, 1.506], [8.425, 0.73, 0.31], [7.927, 11.331, 5.061], [3.475, 6.215, 9.723], [4.502, 1.938, 0.137], [1.619, 9.993, 9.778], [1.511, 4.866, 7.677], [4.625, 11.458, 7.789], [0.18, 10.439, 7.042], [3.952, 5.745, 3.458], [4.411, 8.954, 9.046], [7.773, 5.653, 8.504], [9.525, 2.108, 4.372], [8.862, 10.395, 7.7], [4.902, 0.695, 4.736], [5.992, 4.685, 10.718], [2.941, 10.69, 2.647], [6.132, 6.681, 3.764], [9.833, 11.206, 2.842], [6.815, 10.585, 9.591], [7.619, 2.942, 2.18]], "Zn": [[2.28, 1.915, 8.165], [10.74, 7.25, 2.187], [6.934, 7.254, 6.521], [9.386, 4.084, 6.417], [4.421, 10.325, 0.069], [2.693, 7.921, 2.174], [1.154, 6.52, 4.907]]}}, "structure_relaxed_by_dft": {"cubic_cell_side_angstrom": 11.391, "positions_angstrom": {"O": [[2.472, 6.882, 10.849], [1.5, 3.246, 7.342], [0.657, 9.844, 5.539], [3.188, 9.451, 9.928], [3.667, 9.51, 1.62], [6.882, 7.086, 8.211], [6.077, 0.089, 8.48], [8.612, 10.572, 3.717], [0.379, 1.87, 0.448], [6.853, 5.468, 0.241], [8.073, 5.345, 6.849], [11.25, 6.345, 10.549], [2.897, 2.015, 11.171], [4.53, 0.546, 6.257], [0.688, 8.77, 10.261], [2.426, 6.378, 3.481], [10.242, 9.553, 7.37], [5.646, 9.317, 9.996], [1.32, 10.127, 8.146], [2.123, 0.303, 1.806], [4.522, 5.409, 10.517], [9.386, 11.159, 1.251], [9.162, 0.346, 8.245], [11.379, 7.74, 3.979], [9.005, 5.698, 9.347], [3.416, 0.605, 8.587], [9.3, 1.709, 10.862], [7.504, 1.624, 1.329], [9.714, 2.85, 7.747], [1.507, 11.197, 10.708], [4.713, 6.825, 2.542], [5.048, 5.529, 4.496], [7.245, 6.091, 2.816], [11.008, 10.065, 2.963], [1.715, 5.733, 6.356], [6.428, 0.211, 4.545], [10.326, 1.201, 3.327], [4.066, 7.298, 8.771], [5.029, 0.466, 11.0], [0.885, 7.632, 1.277], [6.143, 3.604, 2.466], [8.14, 2.605, 3.683], [11.36, 1.557, 9.267], [6.675, 4.595, 9.151], [4.456, 1.835, 1.739], [6.454, 7.766, 4.696], [4.709, 2.233, 4.289], [4.456, 9.692, 7.632], [7.927, 10.225, 6.291], [3.622, 4.154, 2.76], [9.174, 6.693, 1.212], [2.027, 9.446, 3.42], [2.465, 5.184, 8.825], [10.324, 3.392, 4.968], [10.708, 3.883, 10.44], [8.547, 4.121, 1.587], [8.868, 1.087, 5.489], [5.461, 3.108, 10.997], [7.518, 11.113, 10.832], [7.916, 9.584, 8.794], [3.928, 11.179, 3.767], [11.356, 0.598, 6.916], [11.29, 5.211, 8.166]], "Si": [[10.525, 5.256, 9.599], [10.34, 1.44, 7.942], [10.778, 2.297, 10.616], [0.936, 7.385, 11.062], [4.723, 2.958, 2.847], [0.523, 9.285, 4.036], [1.748, 1.016, 0.37], [7.978, 5.655, 1.418], [8.408, 0.704, 0.348], [7.917, 11.236, 5.024], [3.373, 6.146, 9.706], [4.521, 1.88, 0.106], [1.637, 9.948, 9.722], [1.406, 4.812, 7.618], [4.609, 11.35, 7.749], [0.203, 10.378, 6.996], [3.843, 5.628, 3.381], [4.399, 8.835, 8.987], [7.668, 5.677, 8.399], [9.522, 2.158, 4.404], [8.814, 10.274, 7.661], [4.904, 0.684, 4.708], [5.931, 4.623, 10.586], [2.958, 10.575, 2.646], [6.005, 6.641, 3.661], [9.82, 11.145, 2.8], [6.793, 10.474, 9.553], [7.611, 2.974, 2.23]], "Zn": [[2.167, 1.833, 8.182], [10.589, 7.315, 2.173], [6.851, 7.242, 6.391], [9.45, 4.159, 6.448], [4.438, 10.201, 0.081], [2.707, 7.805, 2.101], [1.073, 6.435, 4.858]]}}, "run_times": ["melt and quench on the learned potential PET-MAD-S 1.6 (with VASP's single points, to correct its pressure), 6 runs (98 to 101 atoms): 7,512 to 8,126 s each on 4 vCPUs (AMD EPYC).", "r²SCAN+rVV10 relaxation in VASP, 6 runs (98 to 101 atoms): 575 to 4,090 s each on 16 vCPUs (AMD EPYC, Intel Xeon).", "r²SCAN response to a field in VASP, 4 runs (98 to 101 atoms): 1,590 to 2,271 s each on 16 vCPUs (AMD EPYC).", "r²SCAN response to a field in VASP (again, by damped steps, as the Born charges had missed their sum rule), 4 runs (98 to 101 atoms): 1,680 to 2,824 s each on 16 vCPUs (AMD EPYC, Intel Xeon).", "r²SCAN+rVV10 force constants in VASP, 4 runs (98 to 101 atoms): 867 to 1,365 s each on 16 vCPUs (AMD EPYC, Intel Xeon).", "r²SCAN+rVV10 elastic constants in VASP, 6 runs (98 to 101 atoms): 1,898 to 3,241 s each on 16 vCPUs (AMD EPYC, Intel Xeon).", "HSE06 levels in VASP, 4 runs (98 to 101 atoms): 171 to 245 s each on 16 vCPUs (AMD EPYC, Intel Xeon).", "r²SCAN optical spectrum in VASP, 4 runs (98 to 101 atoms): 456 to 879 s each on 16 vCPUs (AMD EPYC, Intel Xeon)."]}